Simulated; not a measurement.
{"formula": "MgCO3", "space_group": "P321", "property": "lattice thermal conductivity", "of": {"temperature_K": 300}, "method": {"name": "the phonons' Boltzmann equation with three-phonon, four-phonon and isotope scattering, and wave-like tunnelling between branches, on forces from r²SCAN", "program": "The DFT code, phono3py 4.13 and FourPhonon 1.3, with our own scripts for the force constants", "known_error": "In our test of r²SCAN near 300 K on 44 crystals that are bonded in three dimensions, it lay typically 13% above single crystals' measured values and 50% above polycrystals', and one in ten was off by a factor of 2."}, "notes": ["The crystal is taken as perfectly ordered, and any mixing of its elements on one kind of site, as in a solid solution, would usually lower the conductivity, and greatly if their masses differ widely.", "The conductivity is a mean over directions, for the perfect lattice as it is at 0 K, whether or not that survives to this temperature.", "The force constants were fitted to the forces in 92 randomly displaced supercells, with Born charges found by perturbation theory with r²SCAN.", "The strongest bonds set the cubic forces' share, which says little of a loosely held atom.", "The carriers' medians are weighted by the heat that each mode carries, and that of the free path needn't be the product of the other two. These medians follow whichever modes still carry the heat, so more scattering can raise them.", "Branches are counted from the lowest at each wavevector.", "The phonons' mesh has 567 wavevectors, and a listed mode's share of the heat is that of all its equivalent wavevectors together. The modes nearest Γ also stand for the longer waves that the mesh misses, so their shares, and those of the lowest frequencies, depend on the mesh.", "Tunnelling between branches is in the conductivity, and is left out of the shares of the heat and of the medians.", "An element's sites are numbered in the order in which the structure lists them.", "Wavevectors q are in the reciprocal axes of the conventional cell.", "The remaining notes are on the crystal's structure and ground state.", "The gap in r²SCAN is typically 20 to 30% too narrow, by our tests."], "values": {"conductivity_W_per_m_K": 9.5, "conductivity_by_axis_W_per_m_K": {"a": 10, "b": 10, "c": 8.2}, "isotopically_pure_conductivity_W_per_m_K": 9.6, "conductivity_in_100_nm_grains_W_per_m_K": 7.5, "conductivity_by_axis_within_one_100_nm_grain_W_per_m_K": {"a": 8.1, "b": 8.1, "c": 6.3}, "frequency_below_which_heat_is_carried_in_100_nm_grains_cm-1": {"50%": 138, "90%": 252}, "percent_of_heat_by_the_lowest_three_branches_in_100_nm_grains": 60, "lattice_thermal_diffusivity_mm2_per_s": 3.6, "isochoric_heat_capacity_MJ_per_m3_K": 2.64, "heat_carriers": {"median_free_path_nm": 19, "median_speed_km_per_s": 4.2, "median_lifetime_ps": 4.4, "percent_of_heat_capacity_that_carries_half_the_heat": 2.3}, "frequency_below_which_heat_is_carried_cm-1": {"50%": 128, "90%": 239}, "percent_of_heat_by_frequency_cm-1": {"0 to 50": 9, "50 to 100": 31, "100 to 150": 24, "150 to 200": 17, "200 to 250": 9, "250 to 300": 4, "over 300": 4}, "percent_of_heat_by_branch": {"1": 22, "2": 23, "3": 21, "4": 10, "5": 5, "6": 1, "7 to 45": 18}, "modes_that_carry_the_most_heat": [{"branch": 3, "at": "q = (1/9, 0, 0)", "equivalent_wavevectors": 6, "frequency_cm-1": 85, "speed_km_per_s": 8.9, "lifetime_ps": 7.7, "percent_of_heat": 4.1}, {"branch": 3, "at": "q = (0, 0, 1/7)", "equivalent_wavevectors": 2, "frequency_cm-1": 47, "speed_km_per_s": 7.5, "lifetime_ps": 42, "percent_of_heat": 3.5}, {"branch": 3, "at": "q = (0, 1/9, 1/7)", "equivalent_wavevectors": 6, "frequency_cm-1": 85, "speed_km_per_s": 8.1, "lifetime_ps": 8.8, "percent_of_heat": 3.2}, {"branch": 2, "at": "q = (1/9, 0, 0)", "equivalent_wavevectors": 6, "frequency_cm-1": 50, "speed_km_per_s": 5.4, "lifetime_ps": 14, "percent_of_heat": 2.8}, {"branch": 1, "at": "q = (1/9, 0, 1/7)", "equivalent_wavevectors": 6, "frequency_cm-1": 48, "speed_km_per_s": 4.4, "lifetime_ps": 19, "percent_of_heat": 2.0}, {"branch": 3, "at": "q = (1/9, 0, 1/7)", "equivalent_wavevectors": 6, "frequency_cm-1": 93, "speed_km_per_s": 8.3, "lifetime_ps": 4.9, "percent_of_heat": 1.8}, {"branch": 2, "at": "q = (1/9, 0, 1/7)", "equivalent_wavevectors": 6, "frequency_cm-1": 49, "speed_km_per_s": 4.6, "lifetime_ps": 16, "percent_of_heat": 1.8}, {"branch": 4, "at": "q = (1/9, 1/9, 1/7)", "equivalent_wavevectors": 12, "frequency_cm-1": 146, "speed_km_per_s": 6.8, "lifetime_ps": 3.8, "percent_of_heat": 1.5}], "heat_capacity_weighted_anharmonic_linewidth_percent_of_frequency": 1.3, "cubic_forces_at_classical_thermal_displacements_percent_of_harmonic": 12, "four_phonon_percent_of_heat_carrying_phonons_scattering": 9, "tunnelling_percent_of_conductivity": 5}, "measured": ["Measured on MgCO3 (magnesite, R-3c): thermal conductivity 5.83 W/(m K) (polycrystal, 298 K).", "Measured on MgCO3 (magnesite, R-3c): thermal conductivity 5.83 W/(m K).", "Measured on MgCO3 (R-3c): thermal conductivity 7.95 W/(m K) (polycrystal, 99% dense, 308 K, measured on a machined disk).", "Measured on MgCO3 (magnesite, R-3c): thermal conductivity 5.82 W/(m K) (298 K, natural).", "Measured on MgCO3 (R-3c): thermal conductivity 7.32 W/(m K) (polycrystal, 99% dense, 308 K, steady state).", "Measured on MgCO3 (magnesite, R-3c): thermal conductivity 5.84 W/(m K) (293 K).", "Measured on MgCO3 (magnesite, R-3c): thermal conductivity 5.83 W/(m K) (polycrystal, 298 K, average over crystal orientations)."], "structure": {"cell": {"a": 4.62, "c": 7.644}, "sites": [["Mg", "1a", 0, 0, 0], ["Mg", "2d", "1/3", "2/3", 0.3366], ["C", "1b", 0, 0, 0.5], ["C", "2d", "1/3", "2/3", 0.8262], ["O", "3f", 0.7221, 0, 0.5], ["O", "6g", 0.0566, 0.3875, 0.8266]], "relaxed_in": "r²SCAN", "starting_structure": "a guess, made by putting other elements into another crystal's structure, and relaxing or resizing it with learned potentials"}, "ground_state": {"method": "r²SCAN", "program": "dft", "energy_above_hull_meV_per_atom": 28, "magnetic_order": "none"}, "notes_on_the_results": {"notes": ["The conductivity would be 11% higher without four-phonon scattering, and 1% higher in the relaxation-time approximation.", "Our own correction for the longest sound waves, which phono3py's mesh samples poorly, gives 9% of the conductivity.", "The grains' walls are taken to scatter every phonon. The conductivity in grains includes 0.49 W/(m K) of tunnelling, which was calculated again with the walls' scattering added to the modes' widths. The values by axis within one grain include tunnelling.", "Tunnelling isn't calculated again for the mean values without four-phonon scattering and with one isotope of each element, but is held at 0.48 W/(m K).", "By the fitted force constants, the lowest optical mode at Γ is 127 cm⁻¹, moving the atoms mostly perpendicular to c, with 74% of its kinetic energy on O (74% on O2), 15% on C (15% on C2) and 10% on Mg (10% on Mg2); and the lowest mode of the waves that double the cell, at A, is 59 cm⁻¹, moving the atoms mostly perpendicular to c, with 63% of its kinetic energy on O (37% on O2 and 26% on O1), 23% on Mg (23% on Mg2) and 15% on C. A mode can be low because its atoms are heavy, so these shares needn't show which atom is held most loosely.", "A separate calculation of its harmonic spectrum, by frozen waves, found no imaginary mode at its own wavevectors.", "The remaining notes are on the crystal's structure and ground state.", "The crystal lies 28 meV per atom above another structure of this formula, a measured one (COD 9000971) in space group R-3c."]}, "run_times": {"this_property": ["Drawing of randomly displaced supercells: 2 s on 4 vCPUs (AMD EPYC).", "r²SCAN single point, 52 runs: from 4 s (75 atoms, 2×2×2 k-mesh) to 11 s (75 atoms, 6 k-points) on 16 vCPUs, summing to 6.6 min.", "r²SCAN single point, 44 runs: from 8 s (45 atoms, 2×2×2 k-mesh) to 32 s (60 atoms, 2×2×2 k-mesh) on 4 vCPUs, summing to 11 min.", "r²SCAN DFPT permittivity and Born charges with their ground state (15 atoms, 75 k-points, further k-points of its own for the field's response): 8 s on 16 vCPUs (AMD EPYC).", "phono3py and FourPhonon, phonon Boltzmann transport with three-phonon scattering and randomly sampled four-phonon processes, after a fit of force constants to given forces (15 atoms, 567 three-phonon q-points): 4.6 min on 16 vCPUs (AMD EPYC).", "Together these used 3.7 vCPU-hours."]}}